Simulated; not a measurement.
{"material": "amorphous SiO₂/largely crystalline HfO₂ with an oxide layer of 75% Po and 25% Ta", "family": "dipole layers between amorphous silica and largely crystalline hafnia", "design": {"dopant": "Po", "codopant": "Ta", "share": 25}, "added_cations_1e14_per_cm2": {"Po": 5.44, "Ta": 1.81}, "method": "Learned potentials made this structure. NEP89 quenched the two films, and PET-MAD relaxed them, and then, with every mass set to 25 u, melted the middle of the stack at 5000 K, held it at 3200 K for 4.5 ps, cooled it to 1400 K in 9 ps and then to 100 K, and relaxed it. r²SCAN at 500 eV (PAW, Γ point, dipole correction) then relaxed it for up to 12 steps, towards 0.12 eV/Å. Atoms tagged 0 stayed where the potentials put them, and those tagged 2 moved as one body. The undoped stacks' and crystalline oxides' values were calculated beforehand in the DFT code, with the same PAW files. A threshold shift is the vacuum step of a blank, which is the same stack with a layer of HfO₂, less this stack's.", "check_against_measurements": "This method missed its check: for six elements, differences between mean shifts were 0.32 V off, where 0.25 was allowed and predicting no change gives 0.44. That supports a large change's direction, and not its size. The other quantities are unchecked. No measured shift was compared for Po.", "limits": "There is no silicon channel, gate metal or fixed charge, and the layer was put at the interface by hand. The potentials have no explicit long-range electrostatics. PET-MAD's energies favour large dipoles more than r²SCAN's do, so it probably exaggerates differences between layers. The slab's free faces can set its gap. The melt's height is fixed by an assumed volume for each oxide, which the added thickness mostly repeats.", "note": "This is one small glass. Its step scatters from glass to glass by 0.6 to 1.2 V, depending on the layer, so only the mean of many is a prediction. A state's shares are as the DFT code divides it among the atoms, and another division would give other shares.", "zero_of_the_shifts": "The blank only adds HfO₂ to HfO₂, which should shift nothing, yet its vacuum step lies 0.26 ± 0.05 V from that of the stack with no layer, for an unknown cause. So the zero of these shifts is unsure by about that much, and those from the blank were mostly more negative than the measured ones.", "threshold_shift_of_all_cells_V": {"mean": -0.857, "standard_error": 0.063, "cells": 126, "mean_from_the_stack_with_no_layer": -0.587}, "r2SCAN": {"vacuum_step_hafnia_less_silica_eV": -0.352, "slab_gap_eV": 3.472, "highest_filled_state_shares": {"Si": 0.0, "O": 0.96, "Hf": 0.04, "Po": 0.0, "Ta": 0.0}, "lowest_empty_state_shares": {"Si": 0.02, "O": 0.49, "Hf": 0.01, "Po": 0.47, "Ta": 0.0}, "threshold_shift_V": -1.249, "largest_force_left_eV_per_angstrom": 0.096, "dopants": {"Po": {"effective_coordination_number": 3.68, "oxygen_bond_angstrom": 2.076, "share_of_its_oxygens_on_Si": 0.26, "share_of_its_oxygens_on_Hf": 0.58}, "Ta": {"effective_coordination_number": 4.38, "oxygen_bond_angstrom": 1.889, "share_of_its_oxygens_on_Si": 0.11, "share_of_its_oxygens_on_Hf": 0.78}}, "Si_O_Si_bridges": 44, "oxygens_on_one_Si": 8, "O_O_bonds": 0}, "structure_from_the_learned_potentials": {"cell_angstrom": [10.5, 10.5, 30.0], "elements": "Si Si Si Si O Si O O O O O O O O Si O Si O O O O Si Si O Si O Si Si O Si O Si O O Si O O Si Si O Si O O O Si O Si O O O O O O O O Si O O O Si O O O O O O Si O O O Si O O O O Hf Hf Hf O O Hf O Hf O Hf O O Hf O O Hf Hf O O Hf Hf O O Hf Hf O O O O Hf O O Hf O Hf O O Hf O O O O O O O Hf O O O O Hf Hf O O O O O Hf Hf O O O O O O O O Hf Hf O O O O O Po O Po Ta O Po O O Po O O O O O O O Ta Po O Po", "tags": "1011010101001010100110011001000000101001000111001101111100101101010111101222222221111221111221211111112211122121212122121112112122111222121222221111111111111111111111111", "positions_angstrom": [[5.526, 1.188, 11.06], [0.029, 0.477, 6.396], [2.746, 4.941, 11.71], [1.314, 1.161, 10.085], [0.359, 4.674, 5.756], [9.868, 3.494, 10.936], [9.82, 3.483, 7.779], [7.176, 1.113, 11.026], [0.684, 6.24, 7.966], [6.895, 9.162, 11.906], [0.181, 1.954, 5.744], [3.672, 9.9, 8.048], [0.277, 7.381, 10.194], [10.15, 7.222, 5.768], [4.577, 3.917, 9.664], [7.643, 7.976, 5.845], [10.366, 6.034, 9.348], [6.54, 6.491, 7.644], [8.519, 3.264, 5.476], [4.836, 10.45, 10.245], [3.397, 2.489, 13.61], [5.299, 6.483, 8.655], [2.772, 0.63, 7.446], [10.315, 9.517, 14.635], [7.974, 10.24, 11.328], [7.267, 3.893, 7.698], [9.726, 9.904, 8.917], [10.078, 9.095, 13.113], [4.418, 3.445, 8.147], [9.18, 8.419, 6.272], [9.658, 9.838, 5.596], [4.358, 3.107, 6.577], [4.987, 6.878, 5.565], [2.139, 1.494, 8.674], [4.013, 3.944, 14.056], [1.559, 10.446, 6.604], [0.582, 10.192, 9.803], [0.732, 6.16, 6.336], [6.57, 6.749, 6.055], [5.103, 7.957, 9.351], [3.713, 6.039, 6.228], [9.44, 8.628, 7.891], [3.912, 6.239, 7.832], [5.169, 2.669, 10.506], [4.072, 9.225, 9.488], [0.994, 8.754, 12.338], [8.556, 4.02, 8.653], [9.779, 0.637, 7.84], [5.229, 1.004, 12.615], [6.705, 2.486, 16.993], [2.232, 6.563, 5.835], [0.84, 1.92, 13.823], [5.528, 5.27, 9.721], [9.243, 10.275, 12.33], [8.441, 3.36, 10.092], [2.004, 2.312, 12.803], [7.074, 5.351, 5.405], [8.817, 5.601, 8.976], [9.372, 3.566, 12.45], [9.993, 3.36, 6.167], [0.206, 4.791, 10.35], [2.19, 1.285, 11.478], [3.708, 4.437, 5.88], [0.124, 2.182, 10.395], [3.584, 1.677, 6.488], [2.242, 6.482, 11.699], [7.146, 3.866, 6.073], [3.155, 4.425, 10.222], [2.777, 8.666, 10.334], [8.467, 9.749, 9.882], [1.572, 7.846, 11.11], [5.812, 2.971, 5.843], [6.058, 0.525, 18.947], [0.734, 6.549, 24.542], [7.737, 6.549, 24.535], [4.237, 10.43, 23.065], [5.986, 2.595, 24.165], [7.736, 10.432, 23.066], [5.986, 4.065, 22.772], [9.489, 6.594, 22.579], [9.486, 2.594, 24.172], [5.727, 8.416, 18.82], [5.942, 1.797, 20.522], [3.909, 3.464, 17.224], [10.255, 2.733, 15.298], [5.988, 6.593, 22.579], [9.487, 4.065, 22.781], [7.576, 9.457, 19.282], [4.159, 5.638, 20.939], [4.044, 8.184, 14.865], [1.036, 9.436, 19.413], [7.737, 5.18, 23.062], [7.732, 3.742, 24.592], [0.754, 5.329, 20.998], [0.737, 5.182, 23.068], [9.603, 9.803, 16.552], [7.608, 5.313, 13.652], [9.776, 1.23, 16.418], [9.523, 6.228, 20.329], [2.319, 6.468, 20.313], [4.334, 0.181, 20.897], [4.454, 0.017, 17.062], [2.483, 1.346, 22.582], [2.485, 9.318, 22.781], [9.49, 1.464, 20.455], [7.152, 5.747, 16.678], [9.544, 10.326, 18.991], [0.734, 10.432, 23.068], [5.988, 1.342, 22.582], [6.233, 0.651, 16.701], [2.483, 6.596, 22.584], [2.846, 8.44, 19.872], [4.236, 5.181, 23.063], [2.39, 5.434, 18.667], [4.238, 6.547, 24.538], [7.661, 9.798, 17.213], [9.485, 9.317, 22.776], [4.237, 3.74, 24.59], [9.506, 5.497, 18.467], [5.987, 9.314, 22.775], [5.76, 4.186, 16.987], [6.297, 7.63, 13.864], [8.17, 7.692, 19.86], [0.736, 1.3, 24.543], [8.25, 2.442, 14.658], [2.459, 1.766, 20.513], [2.486, 2.594, 24.168], [6.003, 4.549, 18.956], [7.735, 8.991, 24.593], [0.733, 8.992, 24.593], [4.188, 2.726, 20.364], [9.636, 4.674, 15.519], [4.19, 9.818, 18.97], [2.485, 7.844, 24.169], [4.237, 8.989, 24.592], [0.736, 3.742, 24.595], [0.639, 2.538, 20.202], [7.736, 1.299, 24.542], [2.432, 0.456, 18.997], [4.236, 1.298, 24.537], [2.486, 4.067, 22.779], [9.486, 1.345, 22.585], [5.987, 7.843, 24.165], [9.485, 7.843, 24.165], [9.232, 7.721, 16.38], [4.496, 5.898, 16.725], [6.241, 10.312, 14.823], [5.504, 3.788, 14.702], [0.877, 9.224, 17.352], [6.047, 6.167, 20.136], [0.466, 7.629, 19.993], [7.327, 3.324, 13.209], [9.011, 5.926, 16.718], [4.089, 4.825, 12.641], [7.48, 6.923, 12.431], [3.431, 8.214, 17.379], [1.132, 3.411, 16.673], [5.301, 7.691, 16.519], [2.952, 4.7, 14.974], [1.417, 6.356, 16.346], [7.826, 2.499, 20.288], [9.248, 7.672, 13.046], [0.74, 0.099, 21.016], [7.76, 5.278, 20.976], [7.725, 0.024, 20.971], [2.481, 4.638, 16.906], [5.198, 9.469, 13.387], [1.678, 3.837, 12.249], [2.029, 8.164, 15.85]]}, "structure_after_r2SCAN": {"cell_angstrom": [10.5, 10.5, 30.0], "elements": "Si Si Si Si O Si O O O O O O O O Si O Si O O O O Si Si O Si O Si Si O Si O Si O O Si O O Si Si O Si O O O Si O Si O O O O O O O O Si O O O Si O O O O O O Si O O O Si O O O O Hf Hf Hf O O Hf O Hf O Hf O O Hf O O Hf Hf O O Hf Hf O O Hf Hf O O O O Hf O O Hf O Hf O O Hf O O O O O O O Hf O O O O Hf Hf O O O O O Hf Hf O O O O O O O O Hf Hf O O O O O Po O Po Ta O Po O O Po O O O O O O O Ta Po O Po", "tags": "1011010101001010100110011001000000101001000111001101111100101101010111101222222221111221111221211111112211122121212122121112112122111222121222221111111111111111111111111", "positions_angstrom": [[5.535, 1.112, 11.109], [0.029, 0.477, 6.396], [2.77, 4.842, 11.718], [1.316, 1.12, 10.064], [0.359, 4.674, 5.756], [9.873, 3.43, 10.916], [9.82, 3.483, 7.779], [7.196, 1.03, 11.139], [0.684, 6.24, 7.966], [6.916, 9.023, 11.9], [0.181, 1.954, 5.744], [3.672, 9.9, 8.048], [0.304, 7.328, 10.203], [10.15, 7.222, 5.768], [4.616, 3.865, 9.677], [7.643, 7.976, 5.845], [10.378, 5.998, 9.348], [6.54, 6.491, 7.644], [8.519, 3.264, 5.476], [4.862, 10.418, 10.222], [3.424, 2.367, 13.562], [5.299, 6.483, 8.655], [2.772, 0.63, 7.446], [10.357, 9.248, 14.672], [7.985, 10.131, 11.382], [7.267, 3.893, 7.698], [9.726, 9.904, 8.917], [10.11, 8.93, 13.129], [4.418, 3.445, 8.147], [9.18, 8.419, 6.272], [9.658, 9.838, 5.596], [4.358, 3.107, 6.577], [4.987, 6.878, 5.565], [2.139, 1.494, 8.674], [4.058, 3.805, 14.035], [1.559, 10.446, 6.604], [0.606, 10.149, 9.771], [0.732, 6.16, 6.336], [6.57, 6.749, 6.055], [5.119, 7.951, 9.344], [3.713, 6.039, 6.228], [9.44, 8.628, 7.891], [3.912, 6.239, 7.832], [5.231, 2.614, 10.52], [4.079, 9.208, 9.482], [1.039, 8.648, 12.351], [8.556, 4.02, 8.653], [9.779, 0.637, 7.84], [5.182, 0.838, 12.631], [6.708, 2.099, 17.022], [2.232, 6.563, 5.835], [0.87, 1.727, 13.777], [5.526, 5.256, 9.721], [9.261, 10.128, 12.384], [8.434, 3.339, 10.082], [2.02, 2.209, 12.782], [7.074, 5.351, 5.405], [8.817, 5.601, 8.976], [9.401, 3.444, 12.431], [9.993, 3.36, 6.167], [0.206, 4.732, 10.326], [2.204, 1.222, 11.436], [3.708, 4.437, 5.88], [0.11, 2.122, 10.353], [3.584, 1.677, 6.488], [2.281, 6.389, 11.664], [7.146, 3.866, 6.073], [3.178, 4.321, 10.235], [2.798, 8.614, 10.328], [8.493, 9.744, 9.905], [1.61, 7.768, 11.106], [5.812, 2.971, 5.843], [6.113, -0.061, 18.982], [0.766, 5.862, 24.59], [7.769, 5.862, 24.582], [4.269, 9.743, 23.112], [6.018, 1.907, 24.212], [7.768, 9.745, 23.114], [6.018, 3.378, 22.82], [9.521, 5.906, 22.627], [9.518, 1.907, 24.219], [5.789, 7.82, 18.74], [6.004, 1.137, 20.613], [4.005, 3.074, 17.079], [10.29, 2.406, 15.32], [6.02, 5.906, 22.627], [9.519, 3.378, 22.828], [7.644, 8.881, 19.264], [4.208, 5.037, 20.974], [4.038, 8.0, 14.859], [1.092, 8.808, 19.44], [7.769, 4.493, 23.109], [7.764, 3.055, 24.64], [0.774, 4.701, 21.024], [0.769, 4.495, 23.115], [9.657, 9.46, 16.62], [7.721, 5.19, 13.656], [9.764, 0.885, 16.415], [9.549, 5.621, 20.37], [2.356, 5.855, 20.393], [4.391, -0.474, 20.932], [4.541, -0.534, 17.084], [2.515, 0.658, 22.63], [2.517, 8.631, 22.828], [9.544, 0.839, 20.528], [7.282, 5.389, 16.624], [9.592, 9.748, 18.971], [0.766, 9.745, 23.115], [6.02, 0.655, 22.629], [6.281, 0.248, 16.786], [2.515, 5.909, 22.631], [2.902, 7.819, 19.888], [4.268, 4.494, 23.111], [2.489, 4.896, 18.702], [4.27, 5.86, 24.585], [7.698, 9.353, 17.192], [9.518, 8.629, 22.823], [4.269, 3.052, 24.638], [9.542, 5.005, 18.461], [6.019, 8.627, 22.823], [5.86, 3.857, 16.974], [6.333, 7.468, 13.861], [8.201, 7.116, 19.874], [0.768, 0.612, 24.59], [8.278, 2.256, 14.64], [2.528, 1.122, 20.591], [2.518, 1.907, 24.215], [6.048, 4.239, 18.903], [7.767, 8.304, 24.64], [0.765, 8.305, 24.64], [4.261, 2.083, 20.417], [9.744, 4.358, 15.477], [4.227, 9.235, 18.994], [2.517, 7.157, 24.216], [4.269, 8.302, 24.639], [0.769, 3.055, 24.642], [0.702, 1.891, 20.306], [7.769, 0.612, 24.589], [2.493, -0.152, 19.05], [4.268, 0.61, 24.584], [2.518, 3.38, 22.826], [9.518, 0.658, 22.633], [6.019, 7.156, 24.212], [9.517, 7.156, 24.213], [9.375, 7.366, 16.407], [4.576, 5.542, 16.688], [6.286, 10.119, 14.835], [5.567, 3.624, 14.632], [0.96, 8.827, 17.349], [6.079, 5.696, 20.251], [0.504, 7.02, 20.036], [7.404, 3.22, 13.225], [9.133, 5.563, 16.728], [4.116, 4.728, 12.644], [7.501, 6.773, 12.432], [3.436, 7.741, 17.381], [1.216, 2.998, 16.649], [5.309, 7.357, 16.487], [2.974, 4.519, 14.963], [1.397, 5.958, 16.505], [7.874, 1.867, 20.353], [9.278, 7.514, 12.976], [0.761, -0.578, 21.045], [7.767, 4.709, 21.005], [7.759, -0.632, 20.994], [2.552, 4.241, 16.903], [5.218, 9.289, 13.432], [1.688, 3.746, 12.254], [2.01, 7.73, 15.902]]}, "run_times": ["melt and quench of 2 cells with the learned potential PET-MAD, 64 runs (169 atoms): 2,143 to 4,948 s each on 4 vCPUs (AMD EPYC, Intel Xeon).", "r²SCAN relaxation, 128 runs (169 atoms): 543 to 2,041 s each on 16 vCPUs (AMD EPYC, Intel Xeon).", "HSE06 single point, 4 runs (169 atoms): 779 to 1,603 s each on 16 vCPUs (AMD EPYC)."]}